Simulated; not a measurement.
{"material": "amorphous Al₅₅Si₄₅ oxynitride with 29% N", "nominal_atomic_percent": {"Al": 21.94, "N": 17.43, "O": 42.67, "Si": 17.95}, "how_its_cells_were_made": "The learned potential PET-MAD-S 1.6 cooled 6 melts of about 99 atoms (starting temperature 3600 to 4200 K) at 80 to 92 K/ps, with its pressure corrected to DFT's, to 45% of their starting temperature, and then to 300 K in a few ps. VASP, in r²SCAN+rVV10 without spin, then relaxed each glass's atoms and volume at 0 K. Springs kept the hot anions from pairing. So fast a quench leaves more disorder than a real glass has, and the composition may really crystallise or unmix.", "cell": "Number 5 of 6. One cell's values scatter about the glass's.", "atoms_in_the_cell": {"Al": 21, "N": 17, "O": 42, "Si": 18}, "structure": {"method": "A learned potential's quench, last relaxed in r²SCAN+rVV10 by our DFT code.", "cubic_cell_side_angstrom": 10.604, "positions_angstrom": {"Al": [[7.02, 4.29, 2.71], [3.85, 8.2, 6.32], [6.79, 1.27, 10.14], [5.48, 0.36, 4.35], [7.83, 7.54, 3.38], [4.57, 8.34, 2.27], [2.77, 2.89, 7.19], [9.97, 8.41, 10.1], [2.67, 10.06, 3.55], [9.72, 2.39, 9.01], [10.03, 10.38, 7.45], [4.68, 1.91, 8.71], [10.38, 8.45, 2.53], [5.38, 3.78, 0.68], [10.32, 3.42, 5.92], [8.28, 4.33, 10.55], [3.91, 8.35, 9.7], [1.0, 1.7, 2.1], [5.47, 6.09, 4.5], [8.14, 1.77, 4.26], [1.58, 1.38, 9.5]], "N": [[6.92, 8.46, 7.74], [7.51, 0.36, 0.98], [0.22, 7.59, 5.79], [8.91, 6.41, 7.58], [2.94, 1.6, 8.41], [5.19, 4.33, 4.91], [0.49, 10.42, 5.99], [9.84, 8.67, 8.24], [6.42, 8.44, 2.43], [0.37, 8.8, 0.86], [5.4, 2.36, 10.27], [6.16, 0.64, 8.34], [8.45, 2.43, 10.36], [9.81, 2.05, 4.86], [1.67, 1.0, 3.66], [6.1, 10.11, 5.89], [6.88, 2.08, 5.69]], "O": [[7.1, 4.6, 6.58], [10.6, 0.86, 8.73], [6.98, 4.65, 1.02], [1.57, 6.02, 4.2], [4.43, 1.79, 4.24], [4.19, 4.94, 0.6], [5.4, 7.52, 5.62], [9.43, 3.57, 7.58], [7.14, 0.38, 3.55], [4.12, 6.66, 3.42], [2.19, 6.22, 1.77], [3.04, 6.76, 6.7], [8.77, 9.09, 2.69], [2.41, 4.48, 7.65], [9.94, 1.19, 1.93], [8.49, 0.48, 7.16], [2.7, 9.1, 5.32], [4.44, 9.77, 3.57], [10.05, 5.02, 5.33], [2.85, 9.4, 1.88], [4.31, 8.95, 7.85], [1.12, 3.36, 1.61], [7.87, 8.0, 5.09], [9.75, 6.9, 3.33], [9.87, 4.86, 0.34], [8.38, 7.69, 10.08], [2.44, 9.32, 9.81], [1.35, 2.56, 6.06], [7.56, 4.75, 9.07], [0.64, 2.96, 9.73], [1.62, 0.72, 0.6], [4.79, 3.0, 7.2], [5.43, 9.25, 9.98], [3.09, 4.13, 3.35], [3.36, 6.64, 9.26], [7.02, 5.86, 3.56], [0.94, 6.59, 8.26], [0.98, 8.97, 3.67], [1.8, 5.19, 10.28], [5.45, 3.44, 2.49], [8.04, 2.77, 2.67], [4.0, 7.51, 0.71]], "Si": [[1.83, 9.65, 0.65], [4.43, 3.32, 3.77], [6.96, 0.73, 6.77], [8.56, 1.68, 1.33], [6.69, 8.53, 6.0], [8.24, 7.74, 8.46], [7.34, 9.84, 2.26], [0.73, 4.17, 0.29], [2.75, 5.71, 3.16], [1.03, 8.99, 5.31], [0.05, 6.32, 4.62], [0.71, 1.26, 5.02], [5.98, 3.47, 6.14], [8.27, 4.85, 7.66], [2.46, 6.02, 7.99], [3.1, 6.05, 0.35], [5.75, 9.54, 8.44], [10.39, 7.24, 7.37]]}}, "density": {"method": "The volume that VASP's r²SCAN+rVV10 gave after the learned potential's quench.", "known_error": "It was 4% from the measured density (root mean square) in 45 oxide glasses and dense films.", "g_per_cm3": 2.76}, "thermal_conductivity": {"method": "Calculated by the harmonic theory of Allen and Feldman, in r²SCAN+rVV10 without spin, by our plane-wave PAW DFT code. That relaxed the cell's atoms again at its volume, to 0.003 eV/Å, and found its force constants by perturbation theory, at 500 eV and Γ. They were interpolated to 4×4×4 wavevectors, with the long-ranged forces of the Born charges. A mode's diffusivity sums its couplings to the others by the heat flux, and we gave that sum's delta function a Gaussian's standard deviation of 1.6 meV, which is four spacings of the lower half of the modes. The modes have Bose–Einstein statistics, and the structure is frozen at every temperature. Anharmonicity, the long free paths of sound waves, any electrons' heat and a film's interfaces are left out.", "known_error": "It usually reads low, and it failed its check on films. For about 55 bulk oxide glasses at room temperature, it gave a median 0.8 of the measured value, and 0.65 to 1.1 for eight in ten. About a quarter of those were measured as diffusivities, which we multiplied by our own heat capacities. For 19 oxide and nitride films the median was 0.8 too, but that range was 0.5 to 1.6, and it predicted the changes between one laboratory's films no better than assuming none. In–Zn and In–Ga–Zn oxides read 0.45 to 0.75, and no oxide of Hf or Zr could be checked. Other temperatures are nearly unchecked, and the cold values can be much lower still, as Si₃N₄'s was at 100 K.", "at_300_k_w_per_m_k": 1.2, "along_x_y_and_z_at_300_k_w_per_m_k": [1.27, 1.14, 1.19], "by_temperature_w_per_m_k": {"100 K": 0.501, "150 K": 0.76, "200 K": 0.953, "250 K": 1.09, "300 K": 1.2, "400 K": 1.34, "500 K": 1.42, "600 K": 1.47}}, "dielectric_response": {"method": "Perturbation theory in r²SCAN+rVV10 by our DFT code, on a shifted 2×2×2 mesh, with the ions' part from the harmonic modes at Γ. One soft mode can dominate that part in a cell.", "known_error": "These weren't themselves checked against measurements. In 356 oxide cells both constants were a median 2% above those of a method in VASP, whose static constant erred by about 25% against measured oxides. That one was 1.6 to 1.8 times too high for five of nine films with much La or Zr, and only 0.4 to 0.6 of the four highest measured constants, those of Nb₂O₅, SrTa₂O₆, LaLuO₃ and a bismuth borate.", "electronic_dielectric_constant": 2.9, "static_dielectric_constant": 6.56, "mean_born_charges_e": {"Al": 2.69, "N": -2.13, "O": -1.83, "Si": 3.13}}, "run_times": ["r²SCAN+rVV10 relaxation, perturbation theory with a field and Allen–Feldman sums in our DFT code (98 atoms): 290 s on 16 vCPUs (AMD EPYC)."]}